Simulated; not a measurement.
{"formula": "RbNdW2O8", "space_group": "C2/c", "property": "relaxed structure and formation energy", "method": {"name": "r²SCAN", "program": "our DFT code", "known_error": "On compounds of trivalent lanthanides with 4f in the core in our tests, it missed measured volumes by 1.5% and five formation enthalpies by 0.1 eV per atom on average. Its competing phases and elements may have used any of our builds. Put on one zero, their energies agreed within 0.13 meV per atom in nine of ten, but about one magnetic run in fifty ended in another state."}, "notes": ["A learned potential took the relaxation's first steps, and DFT finished it. No distortion of lower symmetry was looked for, except any that an order of spins or orbitals brings, so the crystal may be unstable against one.", "The values with spin–orbit coupling rest on a further run, with no atom moved. All the others leave it out. In our tests on six compounds, our DFT code and VASP differed by 0.01 eV per atom on average in the coupling's effect on the formation energy.", "The hull is built from a list of measured and predicted phases of these elements, in the same method. Most of those were relaxed by a learned potential and then loosely by DFT, which in a few left the potential's cell as it was.", "A label such as O1 counts that element's sites, in the structure's order.", "The formation energy is relative to bcc Rb, double hcp Nd, bcc W and O₂ molecules.", "Nd is calculated as trivalent, with its 4f electrons held in the core, so their moment and levels are left out. Its PAW file is pslibrary's, regenerated with an added f projector that was set by agreement with VASP.", "Holding 4f in the core leaves false steps in formation energy from one lanthanide to the next. In our tests against measurement, and relative to La₂O₃, the sesquioxides in plain r²SCAN are bound too weakly by 0.4 eV for each Pr, 0.25 for Nd and 0.1 for Sm, and too strongly by up to 0.1 for Tb to Er and 0.2 for Tm. Gd's and Lu's, with 4f in the valence, are 0.15 and 0.2 too weak on that scale. The steps are smaller in alloys. The energy above the hull mostly cancels these steps. A frozen 4f shell overstates the lanthanides' contraction. In our r²SCAN tests against measured cells, insulators' volumes were typically 2% too large with Pr or Nd and 1 to 2% too small with Dy to Tm, against 0.5% too large with Y, La or Lu.", "The gap in r²SCAN is usually too narrow, but the 4f levels that are left out, above all Pr's and Tb's, can really lie inside a wide gap, and make the real one narrower still.", "Its values with spin–orbit coupling are our DFT code's without it, plus the changes that VASP finds in r²SCAN, since our DFT code can't add it with our PAW files that hold 4f electrons in the core."], "values": {"formation_energy_eV_per_atom": -2.752, "energy_above_hull_meV_per_atom": 0, "band_gap_eV": 4.23, "gap_is_direct": true, "least_direct_gap_eV": 4.23, "density_g_per_cm3": 7.14, "volume_Å3_per_atom": 14.06, "magnetic_order_without_4f_moments": "none", "formation_energy_with_spin_orbit_eV_per_atom": -2.731, "band_gap_with_spin_orbit_eV": 4.18, "least_direct_gap_with_spin_orbit_eV": 4.18, "dimensions_of_bonding": 3, "is_polar": false, "nearest_neighbours_Å": {"W–O": 1.77, "Nd–O": 2.38, "Rb–O": 2.92}, "neighbours": {"Rb": "12 O at 2.92 to 3.40 Å [2 more O at 3.91 Å]", "Nd": "8 O at 2.38 to 2.72 Å", "W": "6 O at 1.77 to 2.36 Å [WO₆ octahedron, uneven bonds, angles 72 to 104°]", "O1": "2 W at 1.95 and 2.11 Å (108° apart), 1 Nd at 2.38 Å and 1 Rb at 3.11 Å", "O2": "1 W at 1.78 Å, 1 Nd at 2.39 Å and 2 Rb at 3.00 and 3.40 Å", "O3": "2 W at 1.77 and 2.36 Å (137° apart) and 2 Rb at 2.92 Å", "O4": "1 W at 1.83 Å, 2 Nd at 2.45 and 2.72 Å and 1 Rb at 3.18 Å"}, "shortest_distances_of_other_pairs_Å": {"W–W": 3.28, "Nd–W": 3.63, "Rb–W": 3.76, "Rb–Nd": 3.86}, "lowest_mixture_of_other_formulas": [{"formula": "Nd2W2O9", "space_group": "P2_1/c", "share_of_atoms": 0.542, "formation_energy_eV_per_atom": -2.993, "structure_is_from": "the Materials Project"}, {"formula": "Rb2W2O7", "space_group": "P2_1/c", "share_of_atoms": 0.458, "formation_energy_eV_per_atom": -2.39, "structure_is_from": "the Materials Project"}], "energy_above_that_mixture_meV_per_atom": -35}, "structure": {"cell": {"a": 10.822, "b": 10.681, "c": 7.685, "beta": 130.58}, "sites": [["Rb", "4e", 0, 0.1974, 0.25], ["Nd", "4e", 0, 0.7729, 0.25], ["W", "8f", 0.1921, 0.4992, 0.7325], ["O", "8f", 0.0249, 0.3947, 0.9757], ["O", "8f", 0.132, 0.0751, 0.6926], ["O", "8f", 0.1869, 0.4302, 0.4366], ["O", "8f", 0.2326, 0.1563, 0.137]], "relaxed_in": "r²SCAN", "before_relaxation": {"source": "a calculated one from the Materials Project", "space_group": "C2/c", "cell": {"a": 11.042, "b": 10.91, "c": 7.593, "beta": 130.08}, "sites": [["Rb", "4e", 0, 0.2018, 0.25], ["Nd", "4e", 0, 0.7753, 0.25], ["W", "8f", 0.1922, 0.4951, 0.7193], ["O", "8f", 0.0205, 0.3925, 0.9721], ["O", "8f", 0.1348, 0.0828, 0.6916], ["O", "8f", 0.1859, 0.4375, 0.4394], ["O", "8f", 0.2233, 0.1556, 0.1346]]}}, "notes_on_the_results": {"notes": ["Through its 8 O, Nd shares edges with 2 Nd and 2 W, and corners with 6 W. Through its 6 O, W shares edges with 1 Nd and 1 W, and corners with 3 Nd and 2 W (W–O–W 137°). That count leaves out Rb.", "Another structure of this formula, one built by analogy with a form of RbLaW₂O₈, in space group C2/m, lies 10 meV per atom above the crystal.", "No moments survive from a start with parallel spins.", "The band gap is direct, at a point near k = (0, 0.5, 0). The valence bands are as high at a point near k = (0.15, 0.29, −0.09), to within 0.01 eV. Here k is in the reciprocal axes of the conventional cell.", "In VASP's r²SCAN, the gap with spin–orbit coupling is 4.18 eV, against 4.23 eV without it."]}, "run_times": {"relaxation_and_ground_state": ["The learned potential PET-OMat, first guess at the structure, which DFT may not use (24 atoms): 10 s on 4 vCPUs (AMD EPYC).", "Our DFT code, r²SCAN single point (24 atoms, 3×3×3 k-mesh, spin-polarised): 21 s on 4 vCPUs (AMD EPYC).", "Our DFT code, r²SCAN single point (24 atoms, 5×5×5 k-mesh): 15 s on 16 vCPUs (AMD EPYC).", "Our DFT code, r²SCAN relaxation (24 atoms, 3×3×3 k-mesh, 8 steps): 12 s on 16 vCPUs (AMD EPYC).", "Our DFT code, r²SCAN single point with band energies, 2 runs (24 atoms, 3×3×3 k-mesh): 7 s (bands at 36 k-points) and 13 s (bands at 74 k-points) on 16 vCPUs (AMD EPYC).", "Our DFT code, r²SCAN single point with band energies (24 atoms, 3×3×3 k-mesh, bands at 15 k-points): 16 s on 4 vCPUs (AMD EPYC)."]}}